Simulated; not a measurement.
{"formula": "LiBa2CuP2", "space_group": "P-6m2", "property": "effective masses", "method": {"name": "r²SCAN without spin–orbit coupling or phonons, as the bare bands' conductivity masses, averaged over each edge's carriers at 300 K", "program": "The DFT code and BoltzTraP2 26.3.1"}, "notes": ["A carrier's mass is the harmonic mean over directions.", "The distance to the next band is the least at one k-point, among the states within 0.1 eV of the edge.", "Spin–orbit coupling splits a degenerate valence top, and can make the holes' density-of-states mass lighter."], "caution": "Some of these results are doubtful; see the notes after them.", "values": {"electron_mass_mₑ": 0.59, "electron_masses_by_direction_mₑ": {"in the ab plane": 0.48, "along c": 1.1}, "electron_density_of_states_mass_mₑ": 1.3, "effective_density_of_conduction_states_at_300_K_per_cm3": 3.6e+19, "conduction_bottom_at": "M", "distance_to_the_next_conduction_band_eV": 0.08, "hole_mass_mₑ": 0.39, "hole_masses_by_direction_mₑ": {"in the ab plane": 0.28, "along c": 1.8}, "hole_density_of_states_mass_mₑ": 0.74, "effective_density_of_valence_states_at_300_K_per_cm3": 1.6e+19, "valence_top_at": "Γ", "distance_to_the_next_valence_band_eV": 0.0}, "structure": {"cell": {"a": 4.338, "c": 8.966}, "sites": [["Li", "1a", 0, 0, 0], ["Ba", "2h", "1/3", "2/3", 0.2504], ["Cu", "1f", "2/3", "1/3", 0.5], ["P", "1b", 0, 0, 0.5], ["P", "1e", "2/3", "1/3", 0]], "relaxed_in": "r²SCAN", "starting_structure": "a calculated one from the Open Quantum Materials Database"}, "ground_state": {"method": "r²SCAN", "program": "dft", "energy_above_hull_meV_per_atom": 22, "magnetic_order": "none"}, "notes_on_the_results": {"notes": ["Two bands meet at the valence top, to within 5 meV.", "The gap of these bands, 0.56 eV, is well under HSE06's with spin–orbit coupling, 0.98, so a light band's mass is probably too light.", "The remaining notes are on the crystal's structure and ground state.", "At its size, the gap in r²SCAN is typically 20 to 40% too narrow, by our tests, and can be under half the real one."], "on_the_method": {"known_error": "These bands' gap is far from HSE06's, which our tests don't cover, and a light band's mass can then be off by a factor of two or more."}}, "run_times": {"this_property": ["r²SCAN single point with band energies, 4 runs (6 atoms, 196 k-points): from 13 s (bands at 42 k-points) to 19 s (bands at 141 k-points) on 4 vCPUs, summing to 65 s.", "r²SCAN single point with band energies, 2 runs (6 atoms, 196 k-points, bands at 320 k-points): 8 to 14 s each on 16 vCPUs (Intel Xeon).", "BoltzTraP2, band interpolation and Boltzmann transport (6 atoms, 4 bands, 343 irreducible k-points): 24 s on 4 vCPUs (AMD EPYC).", "Together these used 12 vCPU-minutes."]}}